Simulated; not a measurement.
{"formula": "FeIr2", "space_group": "C2/m", "property": "Mössbauer parameters", "of": {"nucleus": "193Ir"}, "method": {"name": "r²SCAN", "program": "dft", "known_error": "These runs use the DFT code's usual PAW data, as the ground state did."}, "notes": ["The hyperfine field rests on the calculated magnetic order, leaves out its orbital and dipolar parts, which can be as large, and isn't given as a value. It has hardly been tested at this nucleus, and may be several times off.", "Spin–orbit coupling is left out, which can move the gradients at and beside Ir. In our tests it moved some heavy elements' by next to nothing, and Bi's in Bi₂Se₃ by over half.", "The gradients are those of the magnetic state, whose order, uneven filling of the orbitals or slight distortion can give a site a gradient or an asymmetry that the structure's symmetry forbids.", "The remaining notes are on the crystal's structure and ground state.", "r²SCAN puts the magnetic metals Cr, Fe and Co too low in energy beside many of their compounds, so one that has been made can seem unstable, most of all where that element is among its competing phases.", "r²SCAN can give a metal moments that are too large, or that the real one lacks, and can choose the wrong order."], "caution": "Some of these results are doubtful; see the notes after them.", "structure": {"cell": {"a": 9.765, "b": 2.714, "c": 6.364, "beta": 104.94}, "sites": [["Fe", "4i", 0.032, 0, 0.3036], ["Ir", "4i", 0.31, 0, 0.3669], ["Ir", "4i", 0.3624, 0, 0.9753]], "relaxed_in": "r²SCAN", "starting_structure": "a calculated one from the Alexandria database"}, "values": {"sites": {"Ir1": {"isomer_shift_mm_per_s": 0.4, "quadrupole_splitting_mm_per_s": 0.52, "Vzz_1e21_V_per_m2": 3.33, "asymmetry": 0.36, "Vzz_axis": "towards a neighbouring Ir", "contact_hyperfine_field_T": null}, "Ir2": {"isomer_shift_mm_per_s": 0.4, "quadrupole_splitting_mm_per_s": 0.29, "Vzz_1e21_V_per_m2": 1.89, "asymmetry": 0.09, "Vzz_axis": "at 65° to its shortest bond (to Ir)", "contact_hyperfine_field_T": null}}, "mean_isomer_shift_mm_per_s": 0.4}, "ground_state": {"method": "r²SCAN", "program": "dft", "energy_above_hull_meV_per_atom": 50, "magnetic_order": "antiferromagnetic"}, "notes_on_the_results": {"notes": ["The parameters are for atoms at rest. Velocities are for the γ ray of 73 keV. The splitting has the sign of eQVzz, for the ground level's tabulated quadrupole moment Q of +751 mb (Stone, IAEA, INDC(NDS)-0833, 2021). A site's number counts its element's sites in the structure's order.", "At Ir1 the calculation gives a contact hyperfine field of size 4.8 T.", "At Ir2, a coarser mesh of k-points changes the quadrupole splitting by 0.04 mm/s.", "At Ir2 the calculation gives a contact hyperfine field of size 55.2 T.", "By Löwdin's projections in the DFT code, Ir1's d orbitals hold 7.97 electrons, and dxy + dx²−y² − (dxz + dyz)/2 − dz² is +0.13, with z along the axis of Vzz; Ir2's d orbitals hold 7.95 electrons, and dxy + dx²−y² − (dxz + dyz)/2 − dz² is −0.09, with z along the axis of Vzz. These counts move charge from anions to cations, so they compare only between sites with like neighbours, and to about 0.03 electron. A positive imbalance makes Vzz more positive, but uneven p orbitals, which aren't counted, often outweigh it.", "The isomer shift is against Ir metal, from the density at the nucleus by a straight line that is fitted to the measured shifts of 7 sites. So few sites make the known error itself unsure, and five of them are complex ions, which we calculated in salts of our own choice."]}, "run_times": {"this_property": ["r²SCAN single point with electric field gradients (12 atoms, 1,225 k-points, spin-polarised): 3.0 min on 16 vCPUs (Intel Xeon).", "r²SCAN single point with electric field gradients on a coarser k-mesh as a check (12 atoms, 540 k-points, spin-polarised): 83 s on 16 vCPUs (Intel Xeon).", "r²SCAN single point (12 atoms, 540 k-points, spin-polarised): 56 s on 16 vCPUs (AMD EPYC).", "Together these used 84 vCPU-minutes."]}}